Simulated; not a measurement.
{"formula": "AgAuGa2S4", "space_group": "I-4", "property": "orbital make-up of the electronic states", "method": {"name": "r²SCAN, with Löwdin's projections of the states", "program": "our DFT code", "known_error": "In our tests on 61 crystals, our DFT code and VASP agreed within 0.05 eV on a centre and 1 point on a share nine times in ten, but another choice of orbitals often changes a share by 10 to 60% of itself, and typically moves a centre by 0.1 eV, or by 0.3 for an early metal's d and 0.7 for a metal's p."}, "notes": ["Our DFT code projects the states on free atoms' orbitals, made orthogonal by Löwdin's method, and our own script averages over energy, so counts and shares are approximate.", "A shell's centre is the mean energy of the middle 80% of its filled states, over all its element's atoms, and its marks are the means around their 10% and 90% points. Its count includes its share of the bonds, so a formally empty shell has one too.", "Energies are from the valence-band top, and states are counted down to −12 eV, or −17 for Ga 4s, Ga 4p and S 3p. A shell may have gaps between its marks, so its centre is a mean and needn't be a level. Weight in a distant band can pull a mark far out, and the centre too.", "The shares of the highest filled and the lowest empty state are means over any states that are degenerate with them. Those within 0.3 eV can differ, since a flatter band nearby can outweigh that state.", "These states are calculated without spin–orbit coupling, which would split Au 5d.", "The remaining notes are on the crystal's structure and ground state.", "r²SCAN puts Cu's and Ag's filled d levels too high, so such a compound's gap is typically 0.6 to 1.1 eV too narrow, and can close."], "caution": "Some of these results are doubtful; see the notes after them.", "structure": {"cell": {"a": 5.699, "c": 10.501}, "sites": [["Ag", "2a", 0, 0, 0], ["Au", "2c", 0, 0.5, 0.25], ["Ga", "2b", 0, 0, 0.5], ["Ga", "2d", 0, 0.5, 0.75], ["S", "8g", 0.2142, 0.2479, 0.6261]], "relaxed_in": "r²SCAN", "starting_structure": "a calculated one from the Open Quantum Materials Database"}, "values": {"filled_shells": {"Ag 4d": {"electrons_per_atom": 9.8, "centre_eV": -3.2, "lower_mark_eV": -4.6, "upper_mark_eV": -1.4}, "Au 5d": {"electrons_per_atom": 9.7, "centre_eV": -2.88, "lower_mark_eV": -4.7, "upper_mark_eV": -0.8}, "Ga 4s": {"electrons_per_atom": 1.0, "centre_eV": -8.37, "lower_mark_eV": -14.2, "upper_mark_eV": -4.3}, "Ga 4p": {"electrons_per_atom": 1.7, "centre_eV": null, "lower_mark_eV": null, "upper_mark_eV": -2.1}, "S 3p": {"electrons_per_atom": 4.7, "centre_eV": -3.62, "lower_mark_eV": -6.3, "upper_mark_eV": -0.8}}, "shares_within_0.3_eV_of_the_valence_band_top_percent": {"S 3p": 58, "Au 5d": 26, "Ag 4d": 10, "Ga 4p": 2, "the rest": 4}, "shares_within_0.3_eV_of_the_conduction_band_bottom_percent": {"Ga 4s": 25, "S 3p": 12, "Au 5d": 1, "the rest": 61}, "shares_of_the_highest_filled_state_percent": {"S 3p": 64, "Au 5d": 22, "Ag 4d": 11, "Ga 4p": 1, "the rest": 3}, "shares_of_the_lowest_empty_state_percent": {"Ga 4s": 27, "S 3p": 4, "Au 5d": 1, "the rest": 69}}, "ground_state": {"method": "r²SCAN", "program": "our DFT code", "energy_above_hull_meV_per_atom": 53, "magnetic_order": "none"}, "notes_on_the_results": {"notes": ["Part of Ga 4p lies far down, among the s bands, which pull its lower mark down to −13.6 eV, and can pull its centre too, which comes out at −6.82 eV, so neither is given as a value.", "The rest of the states lies in shells that aren't named, such as most elements' outer s, or in no orbital, as between the atoms. At the conduction-band bottom it is so large that the named shells are a poor description. Most metals' empty p shells aren't projected on, so their neighbours' counts and shares take in part of that weight."]}, "run_times": {"this_property": ["Our DFT code, r²SCAN single point with density of states (8 atoms, 6×6×6 k-mesh, 11×11×11 k-mesh for the density of states): 22 s on 16 vCPUs (AMD EPYC)."]}}